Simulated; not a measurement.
{"formula": "Ni(O2)2(SO4)2", "space_group": "P-1", "property": "band gap", "method": {"name": "HSE06, without phonons or spin–orbit coupling", "program": "dft", "known_error": "We have no test on such magnets, and in our tests on 44 magnetic insulators of 3d metals HSE06 missed the measured gap by 0.7 eV on average."}, "notes": ["Whether the gap is direct is judged in the zone of the magnetic cell, which is twice as large as the crystal's primitive cell and folds its bands.", "If this gap lies between the filled and the empty d levels of Ni, HSE06 may overstate it, since in pyrite it sets such levels over 1 eV farther apart than GW does (Zhang and Jiang, 2021, Front. Chem. 9, 747972).", "The remaining notes are on the crystal's structure and ground state.", "r²SCAN+rVV10 can give a metal moments that are too large, or that the real one lacks, and can choose the wrong order."], "caution": "The crystal's structure or ground state is in some doubt; see the notes after the results.", "structure": {"cell": {"a": 4.406, "b": 5.669, "c": 7.889, "alpha": 92.15, "beta": 95.23, "gamma": 96.98}, "sites": [["Ni", "1a", 0, 0, 0], ["S", "2i", 0.6079, 0.2403, 0.8684], ["O", "2i", 0.3302, 0.5635, 0.2355], ["O", "2i", 0.2115, 0.7387, 0.9565], ["O", "2i", 0.2875, 0.9918, 0.1931], ["O", "2i", 0.27, 0.2098, 0.8852], ["O", "2i", 0.117, 0.7685, 0.5702], ["O", "2i", 0.1305, 0.26, 0.5097]], "relaxed_in": "r²SCAN+rVV10", "starting_structure": "a calculated one from the Alexandria database"}, "values": {"band_gap_eV": 0.81, "gap_type": "direct", "least_direct_gap_eV": 0.81, "sizes_of_the_largest_moments_within_atomic_spheres_μB": {"O": 0.56}}, "ground_state": {"method": "r²SCAN+rVV10", "program": "dft", "energy_above_hull_meV_per_atom": 80, "band_gap_eV": 0.0, "magnetic_order": "antiferromagnetic"}, "notes_on_the_results": {"notes": ["The structure was relaxed as a metal's, since r²SCAN+rVV10 leaves it no gap.", "The remaining notes are on the crystal's structure and ground state.", "The crystal's relaxation moved far from the starting structure.", "The crystal's O₂ or O₃ groups have unpaired electrons, which r²SCAN+rVV10 spreads into a band. The superoxides of K, Rb and Cs are really insulators (Kováčik et al., 2012, arXiv:1206.1423), and this crystal may well be one too."]}, "run_times": {"this_property": ["HSE06 single point with band energies, 2 runs (30 atoms, 50 k-points, bands at 7 k-points, spin-polarised): 93 to 96 s each on 32 vCPUs (AMD EPYC).", "PBEsol+U single point, 2 runs (30 atoms, 12 k-points, spin-polarised): 13 to 17 s each on 4 vCPUs (AMD EPYC).", "PBEsol+U search for the lowest filling of the orbitals (30 atoms, 12 k-points, spin-polarised, light settings): 1.7 min on 4 vCPUs (AMD EPYC).", "HSE06 single point with band energies (30 atoms, 50 k-points, bands at 7 k-points, spin-polarised): 20 min on 32 vCPUs (AMD EPYC).", "Together these used 13 vCPU-hours."]}}